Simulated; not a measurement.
{"formula": "Hf6WZn5", "space_group": "Cmmm", "property": "orbital make-up of the electronic states", "method": {"name": "r²SCAN, with Löwdin's projections of the states", "program": "our DFT code", "known_error": "In our tests on 61 crystals, our DFT code and VASP agreed within 0.05 eV on a centre and 1 point on a share nine times in ten, but another choice of orbitals often changes a share by 10 to 60% of itself, and typically moves a centre by 0.1 eV, or by 0.3 for an early metal's d and 0.7 for a metal's p."}, "notes": ["Our DFT code projects the states on free atoms' orbitals, made orthogonal by Löwdin's method, and our own script averages over energy, so counts and shares are approximate.", "A shell's centre is the mean energy of the middle 80% of its filled states, over all its element's atoms, and its marks are the means around their 10% and 90% points. Its count includes its share of the bonds, so a formally empty shell has one too.", "In our tests against measurement (in arXiv:1505.05245 and arXiv:2007.11150), r²SCAN put the d states of Zn and Cd 1.6 to 3.2 eV too high.", "Energies are from the Fermi level, and states are counted down to −17 eV. A shell may have gaps between its marks, so its centre is a mean and needn't be a level. Weight in a distant band can pull a mark far out, and the centre too.", "Densities of states are of both spins, and are converged to about 5%, except beside narrow peaks and in dips. Those at the Fermi level are averaged over about 0.1 eV, so beside a steep edge they take in its tail.", "The rest of the states lies in shells that aren't named, such as most elements' outer s, or in no orbital, as between the atoms. Most metals' empty p shells aren't projected on, so their neighbours' counts and shares take in part of that weight.", "These states are calculated without spin–orbit coupling, which would split Hf 5d and W 5d."], "values": {"filled_shells": {"Hf 5d": {"electrons_per_atom": 3.4, "centre_eV": -1.89, "lower_mark_eV": -5.2, "upper_mark_eV": -0.3}, "W 5d": {"electrons_per_atom": 5.3, "centre_eV": -1.58, "lower_mark_eV": -3.4, "upper_mark_eV": -0.7}, "Zn 3d": {"electrons_per_atom": 9.9, "centre_eV": -7.22, "lower_mark_eV": -7.4, "upper_mark_eV": -7.0}}, "states_at_the_fermi_level_per_eV_per_atom": 0.63, "mean_states_per_eV_per_atom_in_ranges_from_the_fermi_level": {"−1.5 to 0 eV": 0.88, "−0.3 to 0 eV": 0.77, "0 to 0.3 eV": 0.42, "0 to 1.5 eV": 0.48}, "shares_at_the_fermi_level_percent": {"Hf 5d": 76, "W 5d": 4, "Zn 3d": 1, "the rest": 19}, "states_at_the_fermi_level_per_eV_per_atom_of_its_element": {"Hf 5d": 0.95, "W 5d": 0.28, "Zn 3d": 0.018}}, "structure": {"cell": {"a": 4.674, "b": 13.992, "c": 6.567}, "sites": [["Hf", "4k", 0, 0, 0.2499], ["Hf", "8n", 0, 0.3343, 0.2476], ["W", "2b", 0.5, 0, 0], ["Zn", "2c", 0.5, 0, 0.5], ["Zn", "4i", 0, 0.1625, 0], ["Zn", "4j", 0, 0.1688, 0.5]], "relaxed_in": "r²SCAN", "starting_structure": "a calculated one from the Alexandria database"}, "ground_state": {"method": "r²SCAN", "program": "our DFT code", "energy_above_hull_meV_per_atom": 16, "magnetic_order": "none"}, "notes_on_the_results": {"notes": ["Within 1.5 eV of the Fermi level the density of states, per eV and atom and averaged over about 0.1 eV, is highest (1.06) at −0.80 eV. It stays above half of that from −1.58 to +0.08 eV, which reaches beyond those 1.5 eV. Within 1.5 eV of the Fermi level it is lowest (0.13) at +0.55 eV."]}, "run_times": {"this_property": ["Our DFT code, r²SCAN single point with density of states (12 atoms, 384 k-points, 2,250-point k-mesh for the density of states): 92 s on 16 vCPUs (Intel Xeon)."]}}